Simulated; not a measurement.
{"formula": "ZrCoSb", "space_group": "F-43m", "property": "the elastic constants, and the bulk, shear and Young's moduli", "method": {"name": "small strains, starting from the crystal as relaxed in PBE+D3", "program": "our DFT code", "run_in": "PBE+D3", "as_run": ["Our DFT code strained the relaxed crystal, in PBE+D3."], "in_general": "The cell is strained slightly along each independent direction, its atoms are relaxed, and the elastic constants are read from the stresses, in the ground state's own method and magnetic order. The moduli are Hill's means for a dense polycrystal at 0 K. They say how a perfect crystal gives at first, and nothing of when it yields or breaks. Our DFT code, VASP or ABINIT gives the forces and stresses, and our own scripts fit the constants to them. Outside our DFT code they also relax the atoms, and they correct VASP's stress for its cutoff."}, "notes": ["Our DFT code strained the relaxed crystal, in PBE+D3."], "structure": {"cell": {"a": 6.03}, "sites": [["Zr", "4a", 0, 0, 0], ["Co", "4c", 0.25, 0.25, 0.25], ["Sb", "4b", 0.5, 0.5, 0.5]], "relaxed_in": "PBE+D3", "starting_structure": "a calculated one from the Open Quantum Materials Database"}, "values": {"bulk_modulus_in_GPa": 148, "shear_modulus_in_GPa": 86, "Young's_modulus_in_GPa": 216}, "notes_on_the_results": {"notes": ["Elastic constants in GPa (atoms relaxed under strains of about 1%): C₁₁ = 292, C₁₂ = 75.6, C₄₄ = 73.5.", "A polycrystal, by Hill's mean: bulk modulus 148 GPa, shear modulus 85.8 GPa, Young's modulus 216 GPa, Poisson's ratio 0.26."]}, "run_times": {"this_calculation": ["Our DFT code, PBE+D3 relaxation in a fixed cell for the elastic constants, 2 runs (3 atoms, 7×7×7 k-mesh): 5 s (4 steps) and 8 s (3 steps) on 4 vCPUs."]}}